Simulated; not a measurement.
{"material": "amorphous Si₄₃N₃₁H₂₆ at 2.495 g/cm³", "nominal_atomic_percent": {"H": 26.0, "N": 31.0, "Si": 43.0}, "how_its_cells_were_made": "Learned potentials (NEPs) cooled 6 melts of about 123 atoms (starting temperature 3400 to 3800 K) at 7.4 to 120 K/ps, at the stated density. Of several coolings of each, the amorphous one of lowest energy was annealed by the learned potential PET-MAD. The amorphous ones were 5 from NEP89 and 1 from the NEP fitted to PBEsol. VASP, in r²SCAN+rVV10 without spin, then relaxed each glass's atoms at 0 K. Springs hindered gas molecules from forming while it was hot. The density is an input. So fast a quench leaves far more dangling bonds than a real film has, and the composition may really crystallise or unmix.", "cell": "Number 3 of 6. One cell's values scatter about the glass's.", "atoms_in_the_cell": {"H": 32, "N": 38, "Si": 52}, "structure": {"method": "A learned potential's quench, last relaxed in r²SCAN+rVV10 by our DFT code.", "cubic_cell_side_angstrom": 11.046, "positions_angstrom": {"H": [[3.92, 0.29, 0.45], [6.17, 1.81, 6.0], [2.63, 5.7, 6.24], [4.16, 5.02, 1.15], [7.46, 9.64, 1.58], [1.24, 10.97, 9.16], [6.08, 0.16, 8.93], [7.46, 8.06, 5.53], [6.24, 7.41, 0.48], [5.38, 7.73, 4.62], [11.02, 8.92, 1.47], [6.99, 1.89, 10.63], [3.92, 4.53, 5.02], [6.7, 9.78, 10.18], [0.12, 5.43, 7.37], [2.67, 9.6, 7.36], [7.44, 2.03, 8.73], [2.15, 6.16, 8.23], [6.93, 5.33, 7.51], [4.38, 6.78, 10.46], [0.47, 0.82, 7.64], [3.2, 10.09, 2.03], [4.04, 8.92, 0.01], [2.32, 2.53, 8.09], [9.09, 9.01, 2.3], [8.2, 4.18, 8.64], [4.91, 6.04, 6.54], [3.41, 1.51, 2.45], [2.19, 9.93, 0.13], [1.58, 8.31, 2.28], [8.45, 0.79, 0.49], [1.77, 10.36, 5.61]], "N": [[5.06, 2.6, 1.11], [1.54, 2.87, 8.63], [8.45, 2.49, 4.88], [7.55, 2.42, 2.13], [10.52, 2.24, 1.1], [8.64, 4.7, 3.18], [2.17, 6.15, 3.67], [5.98, 4.39, 10.08], [5.01, 3.61, 7.5], [9.97, 2.08, 9.46], [4.33, 1.98, 9.62], [3.34, 4.42, 9.93], [1.39, 3.28, 2.95], [9.0, 0.67, 7.14], [9.35, 7.23, 4.19], [1.08, 7.75, 5.91], [2.05, 6.64, 9.11], [9.31, 0.52, 2.98], [0.45, 4.26, 10.69], [2.14, 6.23, 0.76], [6.42, 4.5, 5.06], [8.68, 4.12, 0.11], [10.61, 9.45, 6.89], [0.54, 4.3, 4.98], [8.0, 6.59, 9.65], [10.87, 9.68, 4.11], [8.58, 6.84, 1.43], [9.09, 9.06, 10.76], [1.07, 0.61, 2.49], [9.01, 5.11, 5.89], [2.22, 2.32, 0.38], [6.59, 4.97, 1.54], [10.98, 5.68, 2.22], [4.07, 7.68, 2.32], [10.98, 1.39, 4.94], [10.31, 2.99, 6.97], [8.24, 9.09, 8.19], [10.7, 6.88, 10.64]], "Si": [[4.14, 8.37, 5.63], [8.1, 9.96, 9.68], [7.63, 7.43, 8.08], [4.11, 10.68, 4.96], [7.68, 4.83, 9.86], [10.82, 7.71, 7.12], [3.79, 1.73, 0.21], [9.72, 0.73, 1.3], [5.33, 4.3, 0.66], [5.27, 8.24, 7.76], [4.52, 2.26, 3.13], [8.01, 4.01, 1.73], [1.89, 3.47, 10.18], [1.26, 9.77, 10.03], [8.62, 1.14, 8.81], [9.44, 6.18, 2.81], [0.62, 7.58, 9.33], [5.82, 4.87, 6.65], [6.56, 1.59, 0.96], [4.71, 0.63, 8.56], [7.61, 9.57, 5.08], [0.66, 9.41, 5.56], [4.7, 3.63, 9.18], [9.37, 8.92, 3.72], [0.1, 2.13, 8.19], [0.99, 4.89, 3.4], [4.89, 2.03, 6.73], [1.1, 2.65, 4.58], [9.06, 7.34, 10.87], [3.09, 6.09, 10.35], [6.87, 6.69, 1.61], [6.22, 10.43, 1.67], [8.1, 4.19, 4.75], [5.25, 6.85, 3.26], [5.96, 0.38, 3.71], [5.0, 4.54, 3.97], [9.0, 10.0, 6.91], [10.93, 0.28, 3.61], [1.11, 2.09, 1.72], [0.48, 5.74, 0.56], [5.76, 10.05, 6.46], [10.5, 9.83, 0.43], [3.51, 9.61, 8.61], [3.24, 1.81, 5.13], [8.93, 6.84, 5.94], [10.57, 4.53, 6.34], [9.62, 1.82, 5.95], [10.11, 3.19, 10.8], [4.26, 9.22, 1.46], [2.44, 7.12, 2.24], [2.35, 6.8, 5.29], [8.0, 1.49, 3.53]]}}, "density": {"method": "It's an input.", "g_per_cm3": 2.49}, "pressure": {"method": "The static pressure at that density, in r²SCAN+rVV10 by our DFT code.", "known_error": "It was within 1.5 GPa of VASP's in 19 films. It depends on the quench, and isn't a prediction of a deposited film's stress.", "gpa": 2.7}, "thermal_conductivity": {"method": "Calculated by the harmonic theory of Allen and Feldman, in r²SCAN+rVV10 without spin, by our plane-wave PAW DFT code. That relaxed the cell's atoms again at its volume, to 0.003 eV/Å, and found its force constants by perturbation theory, at 500 eV and the k-point (¼, ¼, ¼). They were interpolated to 4×4×4 wavevectors, with the long-ranged forces of the Born charges. A mode's diffusivity sums its couplings to the others by the heat flux, and we gave that sum's delta function a Gaussian's standard deviation of 1.6 meV, which is four spacings of the lower half of the modes. The modes have Bose–Einstein statistics, and the structure is frozen at every temperature. Anharmonicity, the long free paths of sound waves, any electrons' heat and a film's interfaces are left out.", "known_error": "It failed its check, and can read far too low. For 17 films of silicon nitride, silicon and carbon at room temperature, it gave a median 0.7 of the measured value, and 0.4 to 1.0 for eight in ten. It told them apart no better than one constant does. Hydrogenated silicon came out at a third of the measured value, and a bulk diamond-like carbon at under a tenth. Three carbon films read 0.8 to 1.5 at room temperature, and 0.4 to 0.9 at 100 K.", "cautions": ["Some of these results are doubtful; see the notes after them."], "at_300_k_w_per_m_k": 0.86, "along_x_y_and_z_at_300_k_w_per_m_k": [0.811, 0.836, 0.934], "by_temperature_w_per_m_k": {"100 K": 0.383, "150 K": 0.566, "200 K": 0.696, "250 K": 0.79, "300 K": 0.86, "400 K": 0.954, "500 K": 1.01, "600 K": 1.05}, "notes_on_the_results": {"cautions": ["In this cell, halving or doubling the Gaussian changes the value at 100 K by 11%."]}}, "dielectric_response": {"method": "Perturbation theory in r²SCAN+rVV10 by our DFT code, on a shifted 2×2×2 mesh, with the ions' part from the harmonic modes at Γ. One soft mode can dominate that part in a cell.", "known_error": "These weren't checked against measurements, and defect levels in a quenched cell's gap can inflate them. In 16 cells the electronic constant was a median 7% above that of a method in VASP, and the static one 11%.", "electronic_dielectric_constant": 7.12, "static_dielectric_constant": 11.7, "mean_born_charges_e": {"H": -0.5, "N": -2.79, "Si": 2.34}}, "run_times": ["r²SCAN+rVV10 relaxation, perturbation theory with a field and Allen–Feldman sums in our DFT code (122 atoms): 820 s on 16 vCPUs (AMD EPYC)."]}